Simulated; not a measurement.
{"formula": "NaNbCl6", "space_group": "P2_1/c", "property": "refractive index and optical absorption", "method": {"name": "r²SCAN+rVV10 by independent particles, moved to HSE06's gap, without excitons, local fields, phonons or spin–orbit coupling", "program": "dft", "known_error": "In our tests on 54 crystals with direct gaps over 1.2 eV, it missed the refractive index measured below the gap by 3% on average, while Abbe numbers were about a quarter too high, and absorption near the edge was often only half the measured."}, "notes": ["Local fields would lower the index and the absorption most for light polarised perpendicular to its layers. In our tests on four layered semiconductors, that index less the one within the layers was 0.2 to 0.6 too high, so a large birefringence may be half the real one, and a small one many times too small or of the wrong sign.", "The onsets share the error of HSE06's gap. We have no test on such crystals, and in our tests on other compounds of early transition metals HSE06 was usually wider than the measured gap, mostly an edge of absorption, by 0.4 to 1.0 eV.", "The remaining notes are on the crystal's structure and ground state.", "The gap of a halide in r²SCAN+rVV10 is typically 25 to 35% too narrow, by our tests."], "values": {"refractive_index_at_long_wavelengths": 2.02, "electronic_permittivity": 4.08, "refractive_index_at_589_nm": 2.14, "refractive_index_at_589_nm_by_polarisation": {"at 30° from c": 2.1, "at 31° from a": 2.15, "along b": 2.16}, "birefringence_at_long_wavelengths": 0.043, "birefringence_at_589_nm": 0.06, "abbe_number": 11, "onset_of_direct_absorption_at_1_per_μm_eV": 3.49, "onset_above_band_gap_eV": 0.09, "onset_of_direct_absorption_at_10_per_μm_eV": 3.67, "direct_absorption_at_589_nm_per_μm": 0, "efficiency_of_an_ideal_solar_cell_0.5_μm_thick_by_direct_absorption_percent": 1.3}, "structure": {"cell": {"a": 6.308, "b": 6.79, "c": 18.73, "beta": 91.15}, "sites": [["Na", "4e", 0.2033, 0.1878, 0.2527], ["Nb", "4e", 0.2592, 0.7145, 0.6129], ["Cl", "4e", 0.0506, 0.0345, 0.8461], ["Cl", "4e", 0.0816, 0.0097, 0.654], ["Cl", "4e", 0.1056, 0.7472, 0.0028], ["Cl", "4e", 0.3835, 0.6826, 0.7391], ["Cl", "4e", 0.4146, 0.0852, 0.0889], ["Cl", "4e", 0.4409, 0.1052, 0.4107]], "relaxed_in": "r²SCAN+rVV10", "starting_structure": "a measured one from the Crystallography Open Database"}, "ground_state": {"method": "r²SCAN+rVV10", "program": "dft", "energy_above_hull_meV_per_atom": 0, "magnetic_order": "none"}, "notes_on_the_results": {"notes": ["Every transition is moved up by 0.85 eV, which makes the least direct gap 3.39 eV, as in HSE06. That is also its band gap.", "The transition across r²SCAN+rVV10's least direct gap, at Γ, is forbidden or nearly so: its Kane energy 2|p|²/m is under 0.01 eV. The first transition at that point whose mean Kane energy is 1 eV or more lies 0.40 eV higher.", "The polarisations' onsets lie close together: their spread, from where one reaches 1 per μm to where all do, is 0.03 eV.", "Up to 10 eV, the mean ε₂, smoothed, has peaks of 7.9 at 4.1 eV, 0.98 at 5.7 eV, 4.5 at 7.0 eV and 4.6 at 8.4 eV."]}, "run_times": {"this_property": ["HSE06 single point with band energies (32 atoms, 12 k-points, bands at 7 k-points): 53 s on 32 vCPUs (AMD EPYC).", "r²SCAN+rVV10 single point with independent-particle optics, 2 runs (32 atoms, 24 k-points): 34 s (1 k-point for the optics, 84 empty bands) and 7.7 min (165 empty bands) on 16 vCPUs (AMD EPYC).", "Together these used 2.7 vCPU-hours."]}}